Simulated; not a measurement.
{"formula": "KGeO(PO4)", "space_group": "Pna2_1", "property": "point defect", "of": {"defect": "K vacancy", "site": ["K", "4a", 0.1087, 0.1889, 0]}, "method": {"name": "HSE06 supercell at one k-point, with the atoms held where r²SCAN left them after a search in PBEsol, and corrected for its size", "program": "VASP 6.6.1, with our DFT code for the band gap and the permittivities, and pydefect 0.10.1 for the correction", "known_error": "This sort of defect wasn't checked systematically, but donors' levels deeper than 0.1 eV were 0.3 eV from measured ones on average, and anion vacancies' 0.5 eV; it binds localised holes less deeply than our study in r²SCAN, by up to 2 eV in the widest gaps."}, "notes": ["Only the nearest neighbours are listed, so longer bonds may be left out.", "The remaining notes are on the crystal's structure and ground state.", "The gap in r²SCAN is typically 20 to 30% too narrow, by our tests."], "caution": "Some of these results are doubtful; see the notes after them.", "values": {"host_band_gap_eV": 5.64, "stable_charges": [0, -1], "further_charges_may_be_stable": true, "transition_levels": [{"charges": "0/-1", "above_valence_band_eV": 1.04, "below_conduction_band_eV": 4.6}]}, "structure": {"cell": {"a": 12.619, "b": 6.305, "c": 10.069}, "sites": [["K", "4a", 0.1087, 0.1889, 0], ["K", "4a", 0.1192, 0.779, 0.253], ["Ge", "4a", 0.1294, 0.498, 0.5641], ["Ge", "4a", 0.2489, 0.754, 0.8131], ["P", "4a", 0.0024, 0.6668, 0.8144], ["P", "4a", 0.1799, 0.0037, 0.5623], ["O", "4a", 0.0141, 0.4831, 0.4336], ["O", "4a", 0.0172, 0.5262, 0.6899], ["O", "4a", 0.0986, 0.812, 0.837], ["O", "4a", 0.0957, 0.1933, 0.2912], ["O", "4a", 0.1098, 0.1961, 0.5934], ["O", "4a", 0.109, 0.8115, 0.5323], ["O", "4a", 0.2235, 0.4668, 0.4302], ["O", "4a", 0.2298, 0.5465, 0.6881], ["O", "4a", 0.243, 0.46, 0.1773], ["O", "4a", 0.2456, 0.5413, 0.9432]], "relaxed_in": "r²SCAN", "starting_structure": "a measured one from the Crystallography Open Database"}, "ground_state": {"method": "r²SCAN", "program": "our DFT code", "energy_above_hull_meV_per_atom": 0, "magnetic_order": "none"}, "notes_on_the_results": {"notes": ["Charges from +1 to −1 were calculated, in a supercell of 128 atoms whose images lie 11.9 Å apart. There, at one mean-value k-point, away from Γ, VASP relaxed seven defect structures with PBEsol, and then, with r²SCAN, the best at each charge that the defect held. A relaxation stops, often at its first step in the second functional, once it is predicted to gain under 4 meV more in the first or 8 meV in the second, and that gain is counted. One that runs out of steps may have up to 50 meV left. The size correction (after Kumagai and Oba) uses a static permittivity of 7.8 to 8.9 by axis. Of two sites it is on the one that is lowest at a charge of −1, by 0.09 eV in PBEsol. Its other charges were started only there, and on another site its levels may differ.", "VASP then ran HSE06 on two of the defect's structures and on the perfect cell, with the atoms held. Those are the states that were stable in r²SCAN or might become so, and the hybrid hasn't tested any other charge. The valence-band top is the perfect cell's highest level, moved by r²SCAN's step from its k-point to the true top, and the gap of 5.6 eV is HSE06's by our DFT code.", "As the Fermi level rises through the gap, the defect's charge goes from 0 to −1. (0/−1) lies 1.04 eV above the valence-band top and 4.60 eV below the conduction-band bottom. No positive state was found to be stable in the gap (but no starting structure put a second hole into the first one's distortion).", "Counting from the valence-band top, the study from r²SCAN's energies, in the same gap, has (0/−1) at 1.80 eV. That study's energy at a charge of 0 isn't plain r²SCAN's, whose self-interaction tends to spread a carrier. The trapped hole's energy is taken from its orbital, as calculated in the same structure without that carrier.", "At a charge of −1, one K atom nearby moves 1.4 Å, to lie between two empty sites, and then has 8 O at 2.62 to 3.15 Å. At a charge of 0, with one unpaired electron and 83% of the atoms' spin on one O, one K atom nearby moves 1.4 Å, to lie between two empty sites, and then has 9 O at 2.68 to 3.17 Å.", "With self-interaction taken out, the study in r²SCAN traps a hole 1.80 eV from the valence-band top, at a charge of 0. Methods can differ by half an eV or more on such a carrier, even on one structure.", "HSE06 often makes so wide a gap too narrow, by a few tenths of an eV or, in the widest, by over 2 eV, so levels may lie further from one edge or both than is given, and one just inside the true gap may be missed."]}, "run_times": {"this_property": ["Our DFT code, r²SCAN single point (64 atoms, 12 k-points): 59 s on 4 vCPUs (Intel Xeon).", "Our DFT code, HSE06 single point (64 atoms, 12 k-points): 2.4 min on 32 vCPUs (AMD EPYC).", "Our DFT code, r²SCAN single point with band energies (64 atoms, 45 k-points, bands at 4 k-points): 45 s on 16 vCPUs (Intel Xeon).", "Our DFT code, r²SCAN DFPT Γ-point phonons, permittivity and Born charges with their ground state (64 atoms, 12 k-points, further k-points of its own for the field's response): 5.9 min on 16 vCPUs (Intel Xeon).", "pydefect, finite-size charge corrections, 16 runs: 1 to 6 s each on 4 vCPUs, summing to 46 s.", "Its runs, timed or not, include those on the perfect crystal, and the semilocal search for the defect's structures."]}}